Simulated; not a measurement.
{"formula": "Y2Co5GaB2", "space_group": "P4/mbm", "property": "magnetic ground state among collinear orders", "method": {"name": "r²SCAN", "program": "dft", "known_error": "On metals of V to Ni other than oxides and halides in our tests, it told rightly whether a magnet has a net moment or is an antiferromagnet in 82 of 96, made strong magnets' net moments 14% too large on average, and gave moments to 13 of 22 that have no magnetic order. Its competing phases and elements may have used any of our builds. Put on one zero, their energies agreed within 0.13 meV per atom in nine of ten, but about one magnetic run in fifty ended in another state."}, "notes": ["The moments are spins alone, and a site's is that within a sphere whose radius is about 0.4 of its atom's shortest bond.", "A label such as Co1 counts that element's sites, in the structure's order.", "The polarisation is averaged over about 0.1 eV.", "Moments that are too large can reverse the polarisation's sign, as they do in iron.", "r²SCAN puts the magnetic metals Cr, Fe and Co too low in energy beside many of their compounds, so one that has been made can seem unstable, most of all where that element is among its competing phases.", "In our tests r²SCAN made most magnetic metals' net moments too large, a few by over half. A weak moment can be several times too large, and even a large one may not be real."], "caution": "Some of these results are doubtful; see the notes after them.", "values": {"magnetic_order": "ferrimagnetic", "kind_of_order_is_decided_in_this_method": false, "net_moment_μB_per_formula_unit": 0.13, "magnetisation_T": 0.012, "site_moments_μB": {"Co1": [0.68, 0.61], "Co2": {"from": -0.7, "to": 0.69}, "B": [0.04, 0.0]}, "spin_polarisation_at_fermi_level_percent": 4, "list_of_orders": [{"order": "the ground state's order (spins opposed in 5/8 of the Co1–Co2 pairs at 2.53 Å, 3/4 of the Co2–Co2 pairs at 2.61 Å, none at 3.00 Å and half at 3.03 Å)", "energy_meV_per_magnetic_atom": -21}, {"order": "spins opposed in half of the Co1–Co2 pairs at 2.53 Å, half of the Co2–Co2 pairs at 2.61 Å, none at 3.00 Å and half at 3.03 Å", "energy_meV_per_magnetic_atom": -21}, {"order": "spins opposed in half of the Co1–Co2 pairs at 2.53 Å, all of the Co2–Co2 pairs at 2.61 Å, none at 3.00 Å and half at 3.03 Å", "energy_meV_per_magnetic_atom": -21}, {"order": "spins opposed in all of the Co1–Co2 pairs at 2.53 Å, none of the Co2–Co2 pairs at 2.61 Å, none at 3.00 Å and all at 3.03 Å", "energy_meV_per_magnetic_atom": -13.7}, {"order": "parallel spins (0.4 μB on Co)", "energy_meV_per_magnetic_atom": 0}]}, "structure": {"cell": {"a": 9.024, "c": 3.013}, "sites": [["Y", "4g", 0.1783, 0.6783, 0], ["Co", "2c", 0, 0.5, 0.5], ["Co", "8j", 0.0679, 0.2276, 0.5], ["Ga", "2a", 0, 0, 0], ["B", "4g", 0.3821, 0.8821, 0]], "relaxed_in": "r²SCAN", "starting_structure": "a calculated one from the Alexandria database"}, "ground_state": {"method": "r²SCAN", "program": "dft", "energy_above_hull_meV_per_atom": 141}, "notes_on_the_results": {"notes": ["By their coarse meshes of k-points, the list's energies can be several meV off.", "The magnetic order is undecided, since the lowest states are too close to rank with confidence. One of them has a net moment of 0.5 μB per formula unit, and the values are for another. Spins are opposed in 5/8 of the Co1–Co2 pairs at 2.53 Å and in 3/4 of the Co2–Co2 pairs at 2.61 Å.", "This is the lowest state found from 79 collinear starts. The list's distances and energies, per Co, are from rougher runs with fewer k-points, on the structure relaxed from parallel spins. With the two compared states relaxed and with the full k-points, this state lies 20 meV per Co below parallel spins. The list leaves out further states, from −20 up."]}}